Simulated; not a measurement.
{"formula": "Na5LuMo4O16", "space_group": "I4_1/a", "property": "spin–orbit splittings at the band edges", "method": {"name": "r²SCAN with spin–orbit coupling", "program": "dft", "known_error": "In our tests on 11 semiconductors with no atom heavier than tellurium, r²SCAN's split-off energies were typically 5% under the measured ones (in Carrier and Wei, arXiv:cond-mat/0403409), while its gaps are usually too narrow, and its spin splittings have had only one test against measurement (Sakano et al., arXiv:1205.3005)."}, "notes": ["The bands, and so the gap, were made self-consistent with spin–orbit coupling, with no atom moved.", "The crystal has an inversion, which with time reversal keeps every level twofold, so no band's spins are split.", "r²SCAN puts lutetium's filled 4f level too high, so it may form the valence top here or mix into it, where a real crystal's doesn't.", "The remaining notes are on the crystal's structure and ground state.", "In a wide-gap oxide of Ti, V, Nb, Ta, Mo or W, the gap in r²SCAN is typically 0 to 15% below the measured edge of absorption, by our tests."], "structure": {"origin_choice": 2, "cell": {"a": 11.32, "c": 11.279}, "sites": [["Na", "4a", 0, 0.25, 0.125], ["Na", "16f", 0.1196, 0.0454, 0.8445], ["Lu", "4b", 0, 0.25, 0.625], ["Mo", "16f", 0.0924, 0.0676, 0.3646], ["O", "16f", 0.0311, 0.3976, 0.2756], ["O", "16f", 0.061, 0.3619, 0.7867], ["O", "16f", 0.0812, 0.4271, 0.5605], ["O", "16f", 0.1803, 0.4655, 0.9785]], "relaxed_in": "r²SCAN", "starting_structure": "a measured one from the Crystallography Open Database"}, "values": {"r²SCAN_gap_without_the_coupling_eV": 4.2, "r²SCAN_gap_with_the_coupling_eV": 4.19, "valence_top_at": "Γ", "conduction_bottom_at": "Γ", "valence_spin_splitting_meV": 0, "valence_spin_splitting_coefficient_α_eV_Å": 0, "conduction_spin_splitting_meV": 0, "conduction_spin_splitting_coefficient_α_eV_Å": 0}, "ground_state": {"method": "r²SCAN", "program": "dft", "energy_above_hull_meV_per_atom": 0, "magnetic_order": "none"}, "notes_on_the_results": {"notes": ["Without the coupling, neither edge is a threefold level that lies clear of the other bands, so no split-off energy is given."]}, "run_times": {"this_property": ["r²SCAN+SOC single point with band energies (52 atoms, 16 k-points, with a search for the band edges over many further k-points): 43 s on 16 vCPUs (AMD EPYC)."]}}